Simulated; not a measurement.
{"formula": "ZnCr2SnO6", "space_group": "R3", "property": "surface energy and band edges", "of": {"face": "(0 1 -1 5)", "terminations": ["O, with Zn at 0.24 Å beneath it as cut", "O, with O at 0.38 Å and CrSn at 0.51 Å beneath it as cut"]}, "method": {"name": "r²SCAN+U (U = 1 eV on Cr) on a slab, with HSE06 for the band edges that are marked so", "program": "dft", "known_error": "Magnets with a gap are untested, and on ten faces of other crystals ionisation energies were on average 0.8 eV too low in r²SCAN and 0.4 eV off in HSE06, and up to 1.7 and 1.1 too low. No slab in those tests had a U."}, "notes": ["The slab was started in the crystal's magnetic order, and no other was tried at the face.", "The band edges are the crystal's own, and leave out the face's states in the gap, which either side may hold.", "The moments are sizes, for each element's outermost atoms, however deep those lie. Each is within a sphere whose radius is about 0.4 of its atom's shortest bond, so a change in that bond at the face changes the value by that alone.", "The cut breaks 11.1 Cr–O (1.98 to 2.04 Å), 6.7 Zn–O (2.01 to 2.28 Å) and 4.5 Sn–O (2.14 Å) bonds per nm², for the two new faces together.", "The slab's two sides differ, so its energy and stress are their means, and any pair of numbers is in the order of the terminations.", "With a U, the d or f electrons at a face may have several states, and no other was sought.", "The slab is bare and stoichiometric. A learned potential (PET-OMat) chose its cut and starting positions, from which r²SCAN+U relaxed it, with its middle held. A reconstruction may have been missed.", "The values leave out spin–orbit coupling.", "The remaining notes are on the crystal's structure and ground state.", "In our tests on oxides, the gap in r²SCAN with a U missed measured ones by 0.5 eV on average, and was about as often too wide as too narrow.", "r²SCAN+U can choose the wrong magnetic order, or give one to a crystal that really has none."], "caution": "Some of these results are doubtful; see the notes after them.", "values": {"mean_surface_energy_J_per_m2": 1.73, "ionisation_energy_eV": [6.11, 6.4], "electron_affinity_eV": [3.44, 3.73], "ionisation_energy_hse06_eV": [6.94, 7.3], "electron_affinity_hse06_eV": [2.97, 3.33], "filled_surface_states_above_valence_top_eV": 0.93, "empty_surface_states_below_conduction_bottom_eV": 0.61, "mean_tensile_surface_stress_averaged_over_directions_N_per_m": 1.3, "outer_atoms_move_out_from_slab_middle_A": [{"O": 0.09}, {"O": 0.07}], "moment_within_spheres_of_topmost_atoms_μB": [{"Cr": 2.3}, {"Cr": 2.32}], "their_moment_within_spheres_in_the_crystal_μB": [{"Cr": 2.46}, {"Cr": 2.47}]}, "structure": {"cell": {"a": 5.142, "c": 13.744}, "sites": [["Zn", "3a", 0, 0, 0], ["Cr", "3a", 0, 0, 0.2149], ["Cr", "3a", 0, 0, 0.7165], ["Sn", "3a", 0, 0, 0.5111], ["O", "9b", 0.0388, 0.6853, 0.7877], ["O", "9b", 0.047, 0.3574, 0.2858]], "relaxed_in": "r²SCAN+U (U = 1 eV on Cr)", "starting_structure": "a calculated one from the Alexandria database", "slab": {"atoms": 80, "thickness_A": 18.7, "surface_cell": {"a": 5.14, "b": 9.09, "gamma": 73.6}}}, "ground_state": {"method": "r²SCAN+U", "program": "dft", "energy_above_hull_meV_per_atom": 104, "magnetic_order": "ferromagnetic"}, "notes_on_the_results": {"notes": ["Those differ slightly, which adds to the error of any difference between the runs, and can by itself fail a check.", "Another cut of this face, which the learned potential puts about as low or lower, wasn't calculated to the end or failed a check."]}, "run_times": {"this_property": ["The learned potential PET-OMat, first guess at the structure, which DFT may not use (10 atoms): 9 s on 4 vCPUs (Intel Xeon).", "The learned potential PET-OMat, screening and relaxations of candidate slabs, 6 runs (at most 96 atoms): from 41 s (1 face) to 4.9 min (14 faces) on 16 vCPUs, summing to 12 min.", "r²SCAN+U single point, 26 runs (spin-polarised): from 19 s (40 atoms, 9 k-points, cell with vacuum) to 16 min (60 atoms, 88 k-points, cell with vacuum) on 16 vCPUs, summing to 1.9 h.", "r²SCAN+U single point, 7 runs (10 atoms, spin-polarised): from 34 s (96 k-points) to 3.5 min (360 k-points) on 4 vCPUs (Intel Xeon), summing to 7.5 min.", "r²SCAN+U single point, 2 runs (50 atoms, spin-polarised, cell with vacuum): 2.2 min (16 k-points) and 10 min (121 k-points) on 16 vCPUs (Intel Xeon).", "r²SCAN+U relaxation in a fixed cell, 9 runs (spin-polarised, cell with vacuum): from 77 s (40 atoms, 9 k-points, 6 steps) to 12 min (80 atoms, 15 k-points, 8 steps) on 16 vCPUs (Intel Xeon), summing to 39 min.", "HSE06 single point (10 atoms, 4×4×4 k-mesh, spin-polarised): 21 s on 16 vCPUs (Intel Xeon).", "r²SCAN+U single point with band energies (10 atoms, 4×4×4 k-mesh, bands at 1 k-point, spin-polarised): 15 s on 4 vCPUs (Intel Xeon).", "r²SCAN+U single point with band energies, 3 runs (spin-polarised, cell with vacuum): from 4.2 min (80 atoms, 24 k-points, bands at 22 k-points) to 5.4 min (80 atoms, 12 k-points, bands at 22 k-points) on 16 vCPUs, summing to 14 min.", "HSE06 single point, 4 runs (spin-polarised, cell with vacuum): from 4.6 min (50 atoms, 8 k-points) to 9.6 min (40 atoms, 12 k-points) on 16 vCPUs, summing to 26 min.", "Together these used 58 vCPU-hours.", "These runs were for 7 cuts of its faces together."]}}